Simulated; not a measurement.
{"formula": "YPd4CuSn2", "space_group": "R-3m", "property": "Bader charges", "method": {"name": "r²SCAN, with Bader's analysis of the density", "program": "our DFT code", "known_error": "In our tests on over 100 crystals, our DFT code's and VASP's mean charges of an element differed by 0.01 e in the median, and by about 0.3 e at most, in perchlorates, where our DFT code's match a calculation with all the electrons."}, "notes": ["Sites are numbered by element in the order of the structure's list, and are given only where an element's atoms differ by 0.05 e or more.", "A Bader charge is not an oxidation state: in a salt it's usually smaller, and in an alloy it also counts how the atoms share the space.", "Our own script averages the atoms' charges, and gives any maximum of the density on a bond between two like atoms of a non-metal or metalloid to those atoms.", "Electrons between the atoms, as in an electride, count as an atom's unless the density has a maximum there.", "The values leave out spin–orbit coupling."], "values": {"mean_charges_e": {"Y": 1.75, "Pd": -0.69, "Cu": 0.24, "Sn": 0.38}, "charges_of_unlike_sites_e": {"Pd1": -0.51, "Pd2": -0.87}, "mean_basin_volumes_Å3": {"Y": 14.4, "Pd": 19.2, "Cu": 12.1, "Sn": 18.8}}, "structure": {"cell": {"a": 4.564, "c": 23.416}, "sites": [["Y", "3a", 0, 0, 0], ["Pd", "6c", 0, 0, 0.1291], ["Pd", "6c", 0, 0, 0.392], ["Cu", "3b", 0, 0, 0.5], ["Sn", "6c", 0, 0, 0.246]], "relaxed_in": "r²SCAN", "starting_structure": "a calculated one from the Alexandria database"}, "ground_state": {"method": "r²SCAN", "program": "our DFT code", "energy_above_hull_meV_per_atom": 59, "magnetic_order": "none"}, "run_times": {"this_property": ["Our DFT code, r²SCAN single point with Bader charges (8 atoms, 784 k-points): 26 s on 4 vCPUs (AMD EPYC)."]}}